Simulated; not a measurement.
{"molecule": "SnH(OH)3", "what": "The cross section and rate for the ionisation of hydridotrihydroxotin by electrons, with its polarisability, in the gas", "formula": "H4O3Sn", "ligands": {"OH": "hydroxo"}, "about": "Each species is calculated as one molecule in vacuum, in its lowest form found. Molecules are chosen to fill series, and some have never been made.", "series": ["The ions of MH(OH)3, in the gas", "The ions of Sn(OH)3X, in the gas", "The ions of SnHX3, in the gas", "The ions of SnH₄₋ₙ(OH)ₙ, in the gas", "The ions of SnH(OH)ₙ, in the gas"], "method": {"structure": "The lowest form found of the neutral, a singlet, from starts that the learned potential OrbMol-v2 proposed. It was relaxed in ωB97X-D3(BJ), in PySCF.", "cross_section": "The binary-encounter-Bethe (BEB) model of Kim and Rudd (Phys. Rev. A 50, 3954), a formula with no fitted constant, on the binding and kinetic energies of Hartree–Fock orbitals from PySCF 2.15.1. Those are in def2-TZVP. The level with the largest share (93%) of the orbital that ωB97X-D3(BJ)'s ion lacks is moved to ωB97M-V's vertical ionisation energy, as is any that lies above that, and the others keep Hartree–Fock's energies, which are often too deep. The rates depend strongly on those levels, so they're rougher than the peak. It's the total over all the ions that a collision gives, but leaves out excitation followed by autoionisation. Orbitals of like energies are listed together. Atoms beyond Ne have that basis uncontracted, and SBKJC core potentials, after Huo and Kim (Chem. Phys. Lett. 319, 576). Ionisation from those cores is left out.", "on_G₀W₀'s_levels": "The same sum, on ωB97X-D3(BJ)'s orbitals in that basis, with their binding energies from PySCF's G₀W₀ (density-fitted, by analytic continuation), and with no level moved. Each estimates a band of the photoelectron spectrum, without spin–orbit coupling, though beyond about 20 eV a real band often breaks up into satellites. Levels that DFT puts deeper than 40 eV only keep DFT's energies, and are marked so. A level's make-up is Löwdin's, in the free atoms' orbitals.", "dipole_and_polarisability": "ωB97M-V without its VV10 term, in PySCF, with all electrons in x2c-TZVPPall and diffuse functions. The polarisability is the electronic part alone, from the dipole in small static fields."}, "checks_against_measurements": ["On 13 measured peak cross sections of main-group molecules (etchants, CO2 and halides of Si, Ga, Ge and Sn), BEB on Hartree–Fock's levels is off by a mean of 1.54 Å² (20.6%), and it misses the limits that were set beforehand (20% in values, 50% in their differences, and 85% of those with the right sign). Its mean signed error is -9.8%, and its largest is 3.71 Å². Its differences between related molecules are 38% off, and 10 of the 11 that are clearly not zero have the right sign. On those 13, BEB on G₀W₀'s levels is off by 22.7%, and misses the limits too. On 7 more (alcohols, oxides of nitrogen and C2H2), which are too few to judge, the two are off by 12.5% and 20.6%, or 16.1% and 19.5% with a rough value for SiMe4.", "The rates, and the cross sections away from the peak, aren't checked.", "On 240 measured photoelectron bands up to 20 eV, of 50 small closed-shell molecules with no metal (matched in order), G₀W₀ is off by a mean of 0.24 eV (1.6%) and at most 1.0 eV, which passes the limit of 3% that was set beforehand. On 58 measured first bands of closed shells, many with heavy atoms, G₀W₀ is off by a mean of 0.15 eV (1.3%) and at most 0.5 eV, which passes the limit of 3% that was set beforehand. Radicals' aren't checked.", "On 16 measured polarisabilities (of hydrides, halides, three metallocenes and OsO4), ωB97M-V is off by a mean of 0.31 Å³ (3.6%), which passes the limit of 6% that was set beforehand, as do its trends. It had no case like this one, so this counts as unchecked."], "vertical_ionisation_energy_eV": {"ωB97M-V": 11.35, "PBE0-D3(BJ)": 10.85, "r²SCAN-D4": 10.44, "B2GP-PLYP-D3(BJ)": 11.15, "CCSD(T)": 11.44}, "Hartree–Fock_orbitals_[binding_eV,kinetic_eV,electrons]": [[12.9, 46.7, 2, "moved to the ionisation energy"], [13.3, 60.5, 4], [14.2, 55.3, 4], [14.8, 34.9, 2], [15.8, 53.0, 2], [17.9, 49.8, 4], [19.7, 35.1, 2], [35.5, 71.6, 6], [559.3, 794.5, 6]], "BEB_cross_section_Å²": {"12 eV": 0.0488, "15 eV": 0.513, "20 eV": 2.19, "30 eV": 5.05, "50 eV": 7.67, "70 eV": 8.52, "100 eV": 8.63, "200 eV": 7.25, "500 eV": 4.45, "1000 eV": 2.75}, "its_peak": {"eV": 88, "Å²": 8.67}, "BEB_rate_coefficient_for_Maxwellian_electrons_m³_per_s": {"kT = 2 eV": {"value": 7.7e-17, "with_the_methods'_highest_and_lowest_ionisation_energies": [7.5e-17, 1.1e-16]}, "kT = 3 eV": {"value": 8.9e-16, "with_the_methods'_highest_and_lowest_ionisation_energies": [8.8e-16, 1.1e-15]}, "kT = 5 eV": {"value": 7.6e-15, "with_the_methods'_highest_and_lowest_ionisation_energies": [7.6e-15, 8.4e-15]}, "kT = 10 eV": {"value": 4.9e-14, "with_the_methods'_highest_and_lowest_ionisation_energies": [4.8e-14, 5.1e-14]}}, "on_G₀W₀'s_levels": {"G₀W₀_levels_[binding_eV,kinetic_eV,electrons,make-up]": [[11.6, 55.2, 2, "85% O 2p"], [11.8, 61.7, 4, "99% O 2p"], [12.7, 56.3, 4, "92% O 2p"], [13.8, 36.1, 2, "53% O 2p, 23% Sn 5p"], [14.4, 48.3, 2, "56% O 2p, 23% H 1s"], [16.7, 51.0, 4, "72% O 2p"], [18.5, 32.8, 2, "51% O 2p, 29% Sn 5s"], [30.6, 71.9, 6, "74% O 2s"], [522.7, 793.9, 6, "100% O 1s", "DFT's"]], "BEB_cross_section_Å²": {"12 eV": 0.0472, "15 eV": 0.942, "20 eV": 2.99, "30 eV": 6.09, "50 eV": 8.93, "70 eV": 9.76, "100 eV": 9.79, "200 eV": 8.13, "500 eV": 4.95, "1000 eV": 3.04}, "its_peak": {"eV": 84, "Å²": 9.87}, "BEB_rate_coefficient_for_Maxwellian_electrons_m³_per_s": {"kT = 2 eV": 1.2e-16, "kT = 3 eV": 1.3e-15, "kT = 5 eV": 1e-14, "kT = 10 eV": 6e-14}, "agreement": "Its first level, at 11.63 eV, is 2% above ωB97M-V's vertical ionisation energy. Its peak is 14% above that on Hartree–Fock's levels, and its rate at kT = 3 eV is 47% above theirs."}, "in_ωB97M-V": {"dipole_moment_D": 0.48, "mean_polarisability_Å³": 7.43}, "atoms_in_ωB97X-D3(BJ)_Å": "Sn 0.000 0.000 0.000; H -0.187 -1.605 -0.474; O -0.449 1.245 -1.435; H 0.247 1.890 -1.594; O -1.140 0.459 1.517; H -1.687 1.230 1.345; O 1.833 0.401 0.540; H 1.876 0.832 1.398", "run_times": ["ωB97X-D3(BJ) relaxations of a neutral species, with its vibrations, and its single points in four functionals and with spin–orbit coupling, and its ions at that structure, its Hartree–Fock orbitals and its dipole in small fields, in PySCF (8 atoms): 499 s on 4 vCPUs (AMD EPYC).", "ωB97X-D3(BJ) single points of a neutral and its cation, with the neutral's Hartree–Fock orbitals and G0W0 levels, in PySCF (8 atoms): 44 s on 4 vCPUs (Intel Xeon)."]}